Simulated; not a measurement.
{"formula": "NiRu2Pt", "space_group": "Pmma", "property": "plasma frequency and Fermi velocity", "method": {"name": "r²SCAN", "program": "The DFT code and BoltzTraP2 26.3.1", "known_error": "In our tests on 28 metals, its plasma frequencies missed the measured ones by 13% in the median and were mostly too high, most of all in the magnets Fe and FeSn, at 1.7 and 2.6 times the measured."}, "notes": ["BoltzTraP2 interpolated the bands from 8125 irreducible k-points. The sums over the Fermi surface are at 300 K, without spin–orbit coupling. The plasma frequency is Drude's, unscreened. All electrons are taken to have one mean free path λ, which isn't calculated. Correlations that make electrons heavier are left out.", "These are the figures of the magnetic order that is given, and can change much with that order."], "caution": "The crystal's structure or ground state is in some doubt; see the notes after the results.", "values": {"plasma_frequency_eV": 5.41, "rms_fermi_velocity_1e5_m_per_s": 3.98, "resistivity_times_mean_free_path_1e-16_ohm_m2": 7.24, "lowest_plasma_frequency_eV": 3.58, "highest_plasma_frequency_eV": 6.24, "resistivity_times_mean_free_path_along_best_axis_1e-16_ohm_m2": 5.45, "resistivity_times_mean_free_path_along_worst_axis_1e-16_ohm_m2": 16.5}, "structure": {"cell": {"a": 3.764, "b": 3.724, "c": 7.602}, "sites": [["Ni", "2e", 0.25, 0, 0.1284], ["Ru", "2e", 0.25, 0, 0.6179], ["Ru", "2f", 0.25, 0.5, 0.3807], ["Pt", "2f", 0.25, 0.5, 0.8741]], "relaxed_in": "r²SCAN", "starting_structure": "a calculated one from the Alexandria database"}, "ground_state": {"method": "r²SCAN", "program": "dft", "energy_above_hull_meV_per_atom": 83, "magnetic_order": "antiferromagnetic"}, "notes_on_the_results": {"notes": ["The plasma frequency is 6.24 eV along a, 6.00 along b and 3.58 along c, with a root mean square of 5.41. On their own k-mesh, these sums have 0.94 states per eV and atom at the Fermi level.", "The resistivity times λ is 5.45 × 10⁻¹⁶ Ω m² along a, 5.88 along b and 16.5 along c, with a harmonic mean of 7.24.", "The remaining notes are on the crystal's structure and ground state.", "DFT often gives a metal weak moments that the real one lacks, so this one's may not be real."]}, "run_times": {"this_property": ["r²SCAN single point with band energies, 56 runs (16 atoms, 400 k-points, spin-polarised): from 34 s (bands at 160 k-points) to 3.0 min (bands at 300 k-points) on 16 vCPUs, summing to 76 min.", "BoltzTraP2, band interpolation and Boltzmann transport, 5 runs (16 atoms, 38 bands): from 6 s (75 irreducible k-points) to 77 s (3,135 irreducible k-points) on 4 vCPUs (Intel Xeon), summing to 2.1 min.", "BoltzTraP2, band interpolation and Boltzmann transport (16 atoms, 38 bands, 8,125 irreducible k-points): 3.9 min on 32 vCPUs (AMD EPYC).", "Together these used 22 vCPU-hours."]}}